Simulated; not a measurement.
{"step": "SiH4* → SiH3* + H*", "face": "Cu(111)", "about": "Part of a network of reactions for the thermal atomic layer deposition of Cu on itself. The slab was cut from the crystal at rev-vdW-DF2's lattice (a = 3.608 Å), and is 6.2 Å thick, with its lowest 50% of atoms held. In rev-vdW-DF2's tests of this slab with Cl, CO and an adatom, a finer k-mesh than the energies' moved an energy of adsorption by up to 0.02 eV (1.4%), a wider cell (where the site was the same) by 0.03 eV (2.2%), and more held layers by 0.04 eV (3.0%), where the percentages are of those energies' mean size.", "method": "Plane-wave PAW DFT in our DFT code. rev-vdW-DF2 made the structures and vibrations, from starts that learned potentials proposed, and r²SCAN+rVV10, optB88-vdW and RPBE are single points on those structures. optB88-vdW is close kin to rev-vdW-DF2, so their agreement shows little, and RPBE has no dispersion, so it binds large fragments too weakly. A star marks what is adsorbed. Each fragment is alone in its cell on a clean face, where a film that grows is crowded and rough. Energies are electronic, with no zero-point energy unless they say so. The slab is Cu64, with its lowest 32 atoms held, in a cell of 0.90 nm² by 22.5 Å, with a dipole correction. Its k-mesh is 2×2 shifted for structures and 4×4 shifted for energies, which are extrapolated from a Gaussian smearing of 0.2 eV. Each energy had a search for lower electronic states. rev-vdW-DF2's also tested for a magnet, and the other methods have spin only where it found one. Wavenumbers are with the slab held still, so by the reduced mass the stretch of a bond to one of its atoms is too low, by up to about half where that atom is much the lighter. Reactants and products are each at their lowest found, and apart, from runs that aren't among those timed here. For a metal complex that any cycle doses, a whole silane, H2, O2, O3 and N2O, that is only among the forms in which it lands from the gas. Free molecules and solids were relaxed in rev-vdW-DF2 too, in cells and meshes of their own, and each method has one cutoff for them and the slab. Atoms count as bonded within 1.22 times the sum of their covalent radii plus 0.1 Å, and hollows of different stacking aren't told apart.", "search": "The learned potential PET-MAD began 18 scans and 40 guesses with the bonds half made, and refined the lowest, which it also tried at 24 other places. Another learned potential climbed from 32 copies of the lowest tops. DFT tried 4 of the lowest paths, and a lower one may exist. Moves between sites and conformers are taken to be faster than the step. One calculator jumped between all these structures, which is the likely cause of any warning on its trajectory's energy.", "known_errors": ["Against 15 barriers of small molecules on Ru, Rh, Ir and NiAl, derived from measurements (three are those of functionals that match molecular beams, one of them RPBE), the mean absolute error was 0.41 eV (46% of the mean size) in rev-vdW-DF2, 0.50 (55%) in r²SCAN+rVV10, 0.35 (39%) in optB88-vdW and 0.16 (18%) in RPBE. On average rev-vdW-DF2 put the 7 from the gas 0.56 eV (77%) too low, the 5 splittings on the surface 0.29 eV (31%) too low and the 3 recombinations 0.28 eV (22%) too high. In rev-vdW-DF2, 29 differences between them of over 0.2 eV (0.87 on average) were 58% off, and 86% had the right sign. So rev-vdW-DF2 missed our pass mark (0.2 eV and 25%, with differences under 50% off and 85% right in sign). RPBE met it. Trends between faces are barely tested. No measured case had a halogen, a precursor or a large ligand, or was on Mo or a silicide.", "A random 162 steps were searched again on PET-MAD alone, about three times as hard and from another seed. In rev-vdW-DF2 its top was over 0.1 eV lower (about 14% of a typical barrier) in 24, and that much higher in 11. Only 10 of the lower ones were converged saddles that lead to the products, and those were at most 0.5 eV lower.", "As a test of the program alone, VASP made r²SCAN+rVV10 single points on the same structures for 1099 steps of smaller fragments without spin. Its barriers differed from our DFT code's by a mean 0.004 eV (0.6% of their mean size), and by at most 0.03."], "outcome": "The top is a saddle that was converged on DFT's forces, with a negative curvature along its mode. DFT relaxations from its two sides gave the structures before and after it. Those could stop at 0.05 eV/Å, so either may be a shelf and no true minimum.", "top_above_the_reactants_eV": {"rev-vdW-DF2": 0.03, "r²SCAN+rVV10": 0.01, "optB88-vdW": 0.05, "RPBE": 0.04, "range": "0.04 eV, of values near zero (0.04 eV without RPBE)"}, "top_above_the_free_molecule_eV": {"rev-vdW-DF2": -0.25, "r²SCAN+rVV10": -0.63, "optB88-vdW": -0.12, "RPBE": 0.4, "range": "1.03 eV, 294% of their mean size (0.51 eV without RPBE)", "signs": "differ, but only by RPBE's"}, "reaction_energy_eV": {"rev-vdW-DF2": -0.46, "r²SCAN+rVV10": -0.52, "optB88-vdW": -0.45, "RPBE": -0.47, "range": "0.07 eV, 15% of their mean size (0.07 eV without RPBE)", "signs": "agree"}, "rates": {"about": "By transition-state theory, at kT/h over the highest in free energy of the top and the two sides, with no tunnelling, diffusion or count of equivalent paths. Where two fragments meet, a constant is per site, and is to be multiplied by both coverages. The adsorbate's atoms vibrate harmonically on a rigid slab, with imaginary modes and those under 50 cm⁻¹ raised to that, which understates the entropy of what is loosely bound.", "°C": [200, 300, 400], "forward": {"rev-vdW-DF2_zero_point_change_to_the_top_eV": -0.06, "rev-vdW-DF2_prefactor_over_the_top_at_300_°C_per_s": "8.5e+12", "log10_rate_constant_per_s": {"rev-vdW-DF2": [13.0, 13.1, 13.1], "r²SCAN+rVV10": [13.0, 13.1, 13.1], "optB88-vdW": [13.0, 13.0, 13.1], "RPBE": [13.0, 13.1, 13.1], "range": [0.0, 0.1, 0.0], "range_without_RPBE": [0.0, 0.1, 0.0]}}, "backward": {"rev-vdW-DF2_zero_point_change_to_the_top_eV": -0.03, "rev-vdW-DF2_prefactor_over_the_top_at_300_°C_per_s": "8.2e+12", "log10_rate_constant_per_s": {"rev-vdW-DF2": [7.8, 8.8, 9.5], "r²SCAN+rVV10": [7.1, 8.2, 9.0], "optB88-vdW": [7.9, 8.8, 9.4], "RPBE": [7.6, 8.6, 9.3], "range": [0.8, 0.6, 0.5], "range_without_RPBE": [0.8, 0.6, 0.5]}}, "from_the_gas": {"about": "Of an ideal gas that is trapped at every collision, and then either leaves or takes this step, on 15 sites a nm².", "collisions_per_site_and_s_at_10_Pa": [14000.0, 13000.0, 12000.0], "log10_chance_per_collision": {"rev-vdW-DF2": [-0.1, -0.2, -0.3], "r²SCAN+rVV10": [0.0, 0.0, 0.0], "optB88-vdW": [-0.8, -0.9, -1.0], "RPBE": [-6.3, -5.5, -4.9], "range": [6.3, 5.5, 4.9], "range_without_RPBE": [0.8, 0.9, 1.0]}}}, "in_rev-vdW-DF2": {"apart": {"SiH4*": "Si to 2 Cu; H to 1 Cu (×2)", "H*": "H to 3 Cu", "SiH3*": "Si to 3 Cu; H to 1 Cu"}, "along_the_path": {"before": {"eV_against_the_top_on_the_structures_mesh": -0.05, "parting_Si1–H2_Å": 1.66, "bonded": "Si to 2 Cu; H to 1 Cu (×2)"}, "top": {"eV_against_the_top_on_the_structures_mesh": 0.0, "parting_Si1–H2_Å": 1.95, "bonded": "Si to 2 Cu; H to 1 Cu (×2)"}, "after": {"eV_against_the_top_on_the_structures_mesh": -0.46, "parting_Si1–H2_Å": 3.31, "bonded": "Si to 3 Cu; H to 3 Cu; H to 1 Cu"}}, "at_the_top": {"bonds_to_the_slab_Å": {"Si1–Cu(s)": [2.32, 2.42], "H2–Cu(s)": [1.58], "H4–Cu(s)": [1.7]}, "own_bonds_Å": {"Si1–H3": 1.49, "Si1–H4": 1.63, "Si1–H5": 1.49}, "bader_charge_e": -0.08, "bader_charges_e": {"Si1": 1.99, "H2": -0.27, "H3": -0.63, "H4": -0.54, "H5": -0.63}, "work_function_eV": {"clean": 5.02, "with_it": 4.78}, "d_band_centre_of_the_bonded_atoms_when_clean_eV": -2.44, "largest_move_of_a_slab_atom_Å": 0.13, "wavenumbers_cm-1": "544i 56 156 233 271 343 476 644 772 880 1153 1409 1524 2128 2136", "structure_Å": "Si1 0.00 0.00 2.04; H2 1.84 0.10 1.43; H3 0.20 -1.18 2.93; H4 -1.61 -0.07 1.81; H5 0.11 1.24 2.86; Cu(s) -1.46 -0.07 0.12; Cu(s) 1.14 -0.06 0.02"}}, "notes": ["In RPBE the reactant lies above the free molecule at this structure, so that method's rates here mean little."], "run_times": ["a search for a fragment's poses with the learned potential PET-MAD (69 atoms): 213 s on 16 vCPUs (Intel Xeon).", "a search for a step's saddles with the learned potential PET-MAD (69 atoms): 743 s on 16 vCPUs (AMD EPYC).", "rev-vdW-DF2 search for a saddle and its ends in our DFT code, with the learned potential PET-MAD choosing the steps, 2 runs (69 atoms): 400 to 1,153 s each on 16 vCPUs (Intel Xeon).", "rev-vdW-DF2 relaxation of a slab in our DFT code (64 atoms): 33 s on 16 vCPUs (AMD EPYC).", "rev-vdW-DF2 single point on a slab in our DFT code, with a search for lower electronic states, 3 runs (64 to 69 atoms): 61 to 764 s each on 16 vCPUs (AMD EPYC, Intel Xeon).", "r²SCAN+rVV10 single point on a slab in our DFT code, with a search for lower electronic states, 2 runs (64 to 69 atoms): 156 to 205 s each on 16 vCPUs (AMD EPYC, Intel Xeon).", "optB88-vdW single point on a slab in our DFT code, with a search for lower electronic states, 2 runs (64 to 69 atoms): 51 to 104 s each on 16 vCPUs (AMD EPYC, Intel Xeon).", "RPBE single point on a slab in our DFT code, with a search for lower electronic states, 2 runs (64 to 69 atoms): 36 to 42 s each on 16 vCPUs (AMD EPYC).", "searches for saddles and their ends with a learned potential, and not DFT (69 atoms): 17 s on one shared H100.", "rev-vdW-DF2 force constants of an adsorbate by finite differences in our DFT code (69 atoms): 306 s on 16 vCPUs (AMD EPYC)."]}